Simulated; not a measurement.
{"formula": "ZrCl3", "space_group": "P6_3/mcm", "property": "relaxed structure and ground state", "method": {"name": "r²SCANh", "program": "dft", "in_general": "The crystal is relaxed with density functional theory in a plane-wave PAW code, using r²SCANh, a hybrid of r²SCAN with a tenth of exact exchange, with spin. DFT starts from a learned potential's guess (PET-MAD or PET-OMat) where that lies near the starting structure, and from the starting structure too where the guess goes far. A few collinear magnetic orders are tried wherever a moment survives, and the relaxation keeps the starting symmetry unless such an order lowers it. All this is at 0 K, for perfectly ordered crystals, without zero-point energy, spin–orbit coupling, a Hubbard U or long-range dispersion forces. Here r²SCAN relaxes each crystal first and searches its magnetic orders. r²SCANh then relaxes it again on a coarser k-mesh, and its energy is corrected to the usual mesh by the change that r²SCAN shows between the two. That leaves an error of about 2 meV per atom in an insulator, and up to 20 in a metal. Where both functionals give a crystal no moments and a gap of over 0.15 eV, and r²SCAN shows that the coarser mesh displaces its structure, that is corrected in the same way.", "caveats": ["This is the usual hexagonal ZrCl₃. We have no sound measured structure of a monoclinic one."]}, "structure": {"cell": {"a": 6.581, "c": 6.073}, "sites": [["Zr", "2b", 0, 0, 0], ["Cl", "6g", 0.3109, 0, 0.25]], "relaxed_in": "r²SCANh", "starting_structure": "a calculated one from the Materials Project", "before_relaxation": {"space_group": "P6_3/mcm", "cell": {"a": 6.536, "c": 6.049}, "sites": [["Zr", "2b", 0, 0, 0], ["Cl", "6g", 0.3141, 0, 0.25]]}}, "values": {"volume_Å3_per_atom": 28.47, "density_g_per_cm3": 2.88, "formation_energy_eV_per_atom": -2.083, "band_gap_eV": 1.16, "least_direct_gap_eV": 1.31, "magnetic_order": "antiferromagnetic", "net_spin_moment_μB_per_formula_unit": 0.0, "largest_atomic_spin_moment_μB": 0.26}, "notes_on_the_results": {"notes": ["Relaxed ZrCl₃: space group P6_3/mcm, 8 atoms in the primitive cell, 28.47 Å³ per atom, 2.88 g/cm³", "Neighbours: Zr has 6 Cl at 2.55 Å and 2 Zr at 3.04 Å [ZrCl₆ octahedron]. Cl has 2 Zr at 2.55 Å (73° apart).", "The strongest bonds, judged by their lengths, form chains, and the shortest contact between those is Cl–Cl at 3.93 Å.", "Formation energy: −2.083 eV per atom, from ω-Zr (space group P6/mmm; r²SCANh puts this form 13 meV per atom lower than hcp Zr) and Cl₂ molecules.", "Magnetism: undecided, since r²SCANh can't rank its best parallel and opposed orders. The results here are for the one that is antiferromagnetic, with no net moment. Spins are opposed in all of the Zr–Zr pairs at 3.04 Å. The spins form alternating (001) layers, 3.0 Å apart. The moments within atomic spheres, whose radii are about 0.4 of each atom's shortest bond and so grow with it, are Zr ±0.26 μB. r²SCAN's lowest order has no gap, so the orders were also searched in r²SCAN with a U, and its best with opposed spins was then relaxed in r²SCANh, as were parallel spins. In r²SCANh it lies 23 meV per Zr below them, give or take 80 on these k-meshes, which is too little to rank them. The order that can't be ranked against this one has a net moment. Only one of the two has a gap, so they may differ in the state of their orbitals and not just in the coupling of their spins. So that difference isn't given as the energy between orders.", "r²SCAN had relaxed the crystal to 28.43 Å³ per atom.", "Band gap (r²SCANh): 1.16 eV, indirect, from L to M. The least direct gap is 1.31 eV, at a point near k = (0.25, 0.08, 0.5). On this structure r²SCAN's gap is 0.35 eV, and its least direct gap is 0.48 eV. Here k is in the reciprocal axes of the conventional cell."]}, "run_times": {"this_calculation": ["r²SCAN single point, 14 runs: from 3 s (8 atoms, 5×5×5 k-mesh, light settings) to 12 s (8 atoms, 8×8×8 k-mesh, spin-polarised) on 4 vCPUs (AMD EPYC), summing to 88 s.", "r²SCAN single point, 5 runs (spin-polarised): from 6 s (16 atoms, 90 k-points, light settings) to 10 s (16 atoms, 108 k-points, light settings) on 16 vCPUs (AMD EPYC), summing to 40 s.", "r²SCAN relaxation, 2 runs (8 atoms, spin-polarised): 6 s (6×6×6 k-mesh, 6 steps) and 10 s (8×8×8 k-mesh, 5 steps) on 16 vCPUs (AMD EPYC).", "r²SCAN+U single point, 16 runs: from 3 s (8 atoms, 5×5×5 k-mesh, light settings) to 14 s (16 atoms, 75 k-points, spin-polarised, light settings) on 4 vCPUs (AMD EPYC), summing to 1.8 min.", "r²SCAN+U single point, 4 runs (16 atoms, spin-polarised, light settings): from 6 s (90 k-points) to 23 s (108 k-points) on 16 vCPUs (AMD EPYC), summing to 48 s.", "r²SCAN+U search for the lowest filling of the orbitals, 2 runs (8 atoms, 3×3×3 k-mesh, spin-polarised, light settings): 5 to 28 s each on 4 vCPUs (AMD EPYC).", "r²SCANh single point (8 atoms, 4×4×4 k-mesh, spin-polarised): 63 s on 16 vCPUs (AMD EPYC).", "r²SCANh single point, 3 runs (8 atoms, 4×4×4 k-mesh, spin-polarised): 17 to 43 s each on 16 vCPUs (AMD EPYC), summing to 83 s.", "r²SCANh relaxation (8 atoms, 4×4×4 k-mesh, spin-polarised, 4 steps): 61 s on 16 vCPUs (AMD EPYC).", "r²SCANh relaxation (8 atoms, 4×4×4 k-mesh, spin-polarised, 4 steps): 2.0 min on 16 vCPUs (AMD EPYC).", "r²SCAN single point with band energies, 6 runs (8 atoms, 8×8×8 k-mesh, spin-polarised): from 8 s (bands at 81 k-points) to 11 s (bands at 12 k-points) on 16 vCPUs, summing to 55 s.", "r²SCANh single point with band energies (8 atoms, 4×4×4 k-mesh, bands at 1 k-point, spin-polarised): 31 s on 16 vCPUs (AMD EPYC).", "Together these used 2.5 vCPU-hours."]}}